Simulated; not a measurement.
{"formula": "Ba2AuZn4Al3", "space_group": "P-4m2", "property": "relaxed structure and formation energy", "method": {"name": "r²SCAN", "program": "dft", "known_error": "On alloys and other crystals with few anions or none in our tests, it missed measured formation enthalpies by 0.05 eV per atom and volumes by 1.5% on average. Its competing phases and elements may have used any of our builds. Put on one zero, their energies agreed within 0.13 meV per atom in nine of ten, but about one magnetic run in fifty ended in another state."}, "notes": ["A learned potential took the relaxation's first steps, and DFT finished it. No distortion of lower symmetry was looked for, except any that an order of spins or orbitals brings, so the crystal may be unstable against one.", "The values with spin–orbit coupling rest on a further run, with no atom moved. All the others leave it out.", "The hull is built from a list of measured and predicted phases of these elements, in the same method. Most of those were relaxed by a learned potential and then loosely by DFT, which in a few left the potential's cell as it was.", "In our tests the cohesive energies of 22 transition metals missed by 0.4 eV per atom on average, and a compound carries its elements' errors in proportion.", "The states at the Fermi level are averaged over about 0.1 eV.", "A label such as Zn1 counts that element's sites, in the structure's order.", "The formation energy is relative to bcc Ba, fcc Au, hcp Zn and fcc Al.", "Our list of phases has no other structure of this formula, so none was compared."], "structure": {"cell": {"a": 4.573, "c": 10.793}, "sites": [["Ba", "2g", 0, 0.5, 0.2496], ["Au", "1a", 0, 0, 0], ["Zn", "1c", 0.5, 0.5, 0.5], ["Zn", "1d", 0, 0, 0.5], ["Zn", "2g", 0, 0.5, 0.8739], ["Al", "1b", 0.5, 0.5, 0], ["Al", "2g", 0, 0.5, 0.6232]], "relaxed_in": "r²SCAN", "before_relaxation": {"source": "a calculated one from the Alexandria database", "space_group": "P-4m2", "cell": {"a": 4.678, "c": 10.571}, "sites": [["Ba", "2g", 0, 0.5, 0.2509], ["Au", "1a", 0, 0, 0], ["Zn", "1c", 0.5, 0.5, 0.5], ["Zn", "1d", 0, 0, 0.5], ["Zn", "2g", 0, 0.5, 0.8747], ["Al", "1b", 0.5, 0.5, 0], ["Al", "2g", 0, 0.5, 0.6224]]}}, "values": {"formation_energy_eV_per_atom": -0.297, "energy_above_hull_meV_per_atom": 96, "cohesive_energy_eV_per_atom": 2.71, "band_gap_eV": 0.0, "states_at_fermi_level_per_eV_per_atom": 0.42, "unenhanced_sommerfeld_coefficient_mJ_per_K2_per_mol_of_atoms": 0.99, "density_g_per_cm3": 5.99, "volume_Å3_per_atom": 22.57, "magnetic_order": "none", "formation_energy_with_spin_orbit_eV_per_atom": -0.299, "band_gap_with_spin_orbit_eV": 0.0, "states_at_fermi_level_with_spin_orbit_per_eV_per_atom": 0.42, "dimensions_of_bonding": 3, "is_polar": false, "nearest_neighbours_Å": {"Zn–Al": 2.64, "Au–Zn": 2.66, "Ba–Zn": 3.5}, "neighbours": {"Ba": "8 Zn (4 at 3.50 and 4 at 3.54 Å), 6 Al (4 at 3.51 and 2 at 3.53 Å) and 2 Au at 3.53 Å", "Au": "4 Zn at 2.66 Å, 4 Al at 3.23 Å and 4 Ba at 3.53 Å", "Zn1 and Zn2": "4 Al at 2.64 Å, 4 Zn at 3.23 Å and 4 Ba at 3.54 Å", "Zn3": "2 Au at 2.66 Å, 3 Al (2 at 2.66 and 1 at 2.71 Å) and 4 Ba at 3.50 Å", "Al1": "4 Zn at 2.66 Å, 4 Au at 3.23 Å and 4 Ba at 3.53 Å [distorted cuboctahedron]", "Al2": "5 Zn (4 at 2.64 and 1 at 2.71 Å) and 4 Ba at 3.51 Å"}, "lowest_mixture_of_other_formulas": [{"formula": "Ba2Zn9Al", "space_group": "C2", "share_of_atoms": 0.514, "formation_energy_eV_per_atom": -0.272, "structure_is_from": "our own calculations"}, {"formula": "BaAuAl3", "space_group": "I4mm", "share_of_atoms": 0.286, "formation_energy_eV_per_atom": -0.497, "structure_is_by_analogy": true}, {"formula": "BaAuAl", "space_group": "P2_13", "share_of_atoms": 0.129, "formation_energy_eV_per_atom": -0.702, "structure_is_from": "OQMD"}, {"formula": "BaZnAl3", "space_group": "I4mm", "share_of_atoms": 0.071, "formation_energy_eV_per_atom": -0.29, "structure_is_by_analogy": true}], "energy_above_that_mixture_meV_per_atom": 96}, "notes_on_the_results": {"notes": ["No lower state came from starting with parallel spins."]}, "run_times": {"relaxation_and_ground_state": ["The learned potential PET-MAD, first guess at the structure, which DFT may not use (10 atoms): 10 s on 4 vCPUs (AMD EPYC).", "r²SCAN single point, 5 runs (10 atoms): from 18 s (144 k-points, light settings) to 34 s (384 k-points) on 4 vCPUs (Intel Xeon), summing to 2.2 min.", "r²SCAN relaxation (10 atoms, 192 k-points, 6 steps): 13 s on 16 vCPUs (Intel Xeon).", "r²SCAN single point with band energies (10 atoms, 196 k-points, bands at 121 k-points): 9 s on 16 vCPUs (Intel Xeon).", "r²SCAN single point with density of states (10 atoms, 147 k-points, 1,176-point k-mesh for the density of states): 7 s on 16 vCPUs (AMD EPYC).", "r²SCAN+SOC single point with density of states (10 atoms, 147 k-points, 1,176-point k-mesh for the density of states): 62 s on 16 vCPUs (Intel Xeon).", "Together these used 34 vCPU-minutes."]}}